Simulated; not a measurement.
{"formula": "LiTlUS3", "space_group": "Cmcm", "property": "band gap", "method": {"name": "HSE06, without phonons or spin–orbit coupling", "program": "dft", "known_error": "We have no test on such magnets, and in our tests on four magnetic dioxides of actinides HSE06 missed the measured gap by 0.3 eV on average."}, "notes": ["The least direct gap is taken within one spin.", "Spin–orbit coupling, which is left out, may narrow this gap.", "In our tests on 202 insulators with thallium, it took 0.15 eV off the gap in the median, and up to 1.0.", "HSE06's band edges were sought on its k-mesh, at points where the ground state's bands lie at or near their edges, and where its own levels pointed to a narrower gap. So a place that symmetry doesn't fix is usually taken from those bands, and is only rough.", "Coordinates of k are in the reciprocal axes of the conventional cell.", "The remaining notes are on the crystal's structure and ground state.", "A partly filled 5f shell has several states in r²SCAN, and a calculation can end in one that is up to 0.1 eV per atom above the lowest, with another gap and another ranking of the magnetic orders.", "The ground state's moments on uranium are the spins alone, without the orbital moments that spin–orbit coupling brings. The real moments on uranium, and their order, may be quite different, or they may vanish.", "r²SCAN puts the filled 5f levels of uranium too high and the empty ones too low, so the real gap may be much wider than r²SCAN's.", "r²SCAN can choose the wrong magnetic order, or give one to a crystal that really has none."], "caution": "The crystal's structure or ground state is in some doubt; see the notes after the results.", "structure": {"cell": {"a": 4.107, "b": 13.621, "c": 10.648}, "sites": [["Li", "4c", 0, 0.4531, 0.25], ["Tl", "4c", 0, 0.7295, 0.25], ["U", "4a", 0, 0, 0], ["S", "4c", 0, 0.051, 0.25], ["S", "8f", 0, 0.3756, 0.0484]], "relaxed_in": "r²SCAN", "starting_structure": "a calculated one from the Open Quantum Materials Database"}, "values": {"band_gap_eV": 2.14, "gap_type": "indirect", "valence_top_at": "Γ", "conduction_bottom_at": "near k = (0.42, 0.77, 0)", "least_direct_gap_eV": 2.29, "least_direct_gap_at": "zone-boundary point k = (0.5, 0.5, 0)", "band_gap_with_spin_orbit_eV": null}, "ground_state": {"method": "r²SCAN", "program": "dft", "energy_above_hull_meV_per_atom": 10, "band_gap_eV": 0.48, "band_gap_with_spin_orbit_eV": 0.38, "magnetic_order": "ferromagnetic", "kind_of_order_is_decided_in_this_method": false}, "notes_on_the_results": {"notes": ["Both edges belong to the majority spin.", "HSE06 with spin–orbit coupling isn't set up here for magnets. The change that the coupling makes in r²SCAN would leave a gap of 2.04 eV, but what it does to this partly filled shell there needn't hold in HSE06.", "The remaining notes are on the crystal's structure and ground state.", "The magnetic order is undecided, since an order that lay near or below parallel spins in rougher runs has no final run on this structure.", "A distortion to a lower symmetry shifts atoms by up to 0.02 Å, which is averaged out in the structure that is given.", "A run with spin–orbit coupling can settle in several states, so it was started both afresh and from the saved density of a run without the coupling. The start from the density gives the values with the coupling, since it ended 23 meV per uranium atom below the fresh start, which had no gap, or one under 0.05 eV. The run without the coupling on the same k-mesh was started from the saved density too, since a fresh one doesn't reliably find the ground state. These starts can't rule out a still lower state. Each run that read the density was on the DFT code, and its time includes a repeat of the run that saved it."]}, "run_times": {"this_property": ["HSE06 single point with band energies, 2 runs (12 atoms, 24 k-points, bands at 6 k-points, spin-polarised): 10 to 12 min each on 16 vCPUs (Intel Xeon).", "PBEsol+U single point, 2 runs (12 atoms, 8 k-points, spin-polarised): 17 to 58 s each on 4 vCPUs (Intel Xeon).", "PBEsol+U search for the lowest filling of the orbitals (12 atoms, 8 k-points, spin-polarised, light settings): 3.5 min on 4 vCPUs (Intel Xeon).", "Together these used 6.3 vCPU-hours."]}}